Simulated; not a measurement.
{"formula": "CuHg2InS4", "space_group": "Pmn2_1", "property": "point defect", "of": {"defect": "Mg on Cu's site"}, "method": {"name": "r²SCAN supercell at one k-point, searched from several starting structures in PBEsol, corrected for its size, and set against HSE06's band edges", "program": "VASP 6.6.1, with our DFT code for the band edges and the permittivity, and pydefect 0.10.1 for the correction", "known_error": "Twenty donors' levels were 0.15 eV from measured ones on average, but the seven deeper than 0.1 eV were 0.4 off and the worst 1.4; formation energies were 0.5 eV off for Schottky and Frenkel pairs, nearly all in halides, and a like calculation of neutral oxygen vacancies was 0.8 eV off; those tests had no host whose gap r²SCAN closes."}, "notes": ["Charges from +1 to −1 were calculated, in a supercell of 48 atoms whose images lie 9.7 Å apart. There, at one mean-value k-point, away from Γ, VASP relaxed eight defect structures with PBEsol, and then, with r²SCAN, the best at each charge that the defect held. A relaxation stops, often at its first step in the second functional, once it is predicted to gain under 4 meV more in the first or 8 meV in the second, and that gain is counted. One that runs out of steps may have up to 50 meV left. The size correction (after Kumagai and Oba) uses a static permittivity of 15.2 to 17.7 by axis, from our DFT code's perturbation theory with r²SCAN. That functional gives this crystal next to no gap, so the permittivity is a rough one, from a coarse k-mesh that avoids the points of high symmetry.", "The remaining notes are on the crystal's structure and ground state.", "r²SCAN puts Cu's and Ag's filled d levels too high, so such a compound's gap is typically 0.6 to 1.1 eV too narrow, and can close."], "caution": "Some of these results are doubtful; see the notes after them.", "structure": {"cell": {"a": 8.022, "b": 7.059, "c": 6.648}, "sites": [["Cu", "2a", 0, 0.1621, 0], ["Hg", "4b", 0.2488, 0.3318, 0.4942], ["In", "2a", 0, 0.8377, 0.4979], ["S", "2a", 0, 0.1577, 0.6538], ["S", "2a", 0, 0.8601, 0.1239], ["S", "4b", 0.2359, 0.3202, 0.1069]], "relaxed_in": "r²SCAN", "starting_structure": "a calculated one from the Alexandria database"}, "values": {"host_band_gap_eV": 0.72, "stable_charges": [1, 0], "transition_levels": [{"charges": "+1/0", "above_valence_band_eV": 0.72, "below_conduction_band_eV": 0.0, "kind": "shallow donor"}], "formation_energy_with_fermi_level_at_valence_band_top_eV": {"+1": -0.52, "0": 0.2}, "formation_energy_with_fermi_level_in_mid_gap_eV": -0.15, "growth_for_these_energies": {"favours_the_defect": "most", "chemical_potentials_from_elements_at_0_K_eV": {"Mg": -2.87, "Cu": -0.31}, "in_equilibrium_with": ["the phases into which the crystal would decompose, in its place", "elemental Hg", "solid HgS from the Materials Project", "solid CuInS₂ from the Materials Project", "solid MgS from the Materials Project", "solid HgIn₂S₄ from the Materials Project"]}}, "ground_state": {"method": "r²SCAN", "program": "our DFT code", "energy_above_hull_meV_per_atom": 15, "magnetic_order": "none"}, "notes_on_the_results": {"notes": ["Aligned by the mean electrostatic potential, HSE06's valence-band top lies 0.53 eV below r²SCAN's, and its conduction-band bottom 0.18 eV above r²SCAN's, whose gap is 0.01 eV with the supercell's settings. Since its bands meet or nearly do, r²SCAN's edges needn't be the same states as HSE06's, so whatever rests on them is rough. Spin–orbit coupling is left out, and may narrow that gap by up to a few tenths of an eV. Unless it is said below, a deep level stays put while those edges move, so its depth changes by that edge's shift.", "The level (+1/0) is shallow: no deeper state of its electron was found by a search that began in PBEsol, and a hydrogen-like model with a calculated band mass of 0.071 free-electron masses binds it by under 0.01 eV.", "At a charge of +1, it has 4 S at 2.43 Å, where Cu had 4 S at 2.30 Å.", "These energies put the crystal 15 meV per atom above its competing phases of other formulas, which is within the functional's error, so it is taken as level with them, which narrows the chemical potentials' range or fixes them.", "At a charge of −1 the extra electrons spread widely from each of the search's usual starting structures that settled in PBEsol, whose conduction band lies too low. So three distorted starting structures were relaxed again at a k-point where that band lies 0.65 eV higher. The lowest structure that kept those electrons localised wasn't the best at that charge back at the usual k-point. A DX centre isn't ruled out.", "With the Fermi level less than 0.52 eV above the valence-band top its energy is below zero, so it would form until it had pushed the Fermi level back.", "With so narrow a gap in r²SCAN the bands are far from parabolic, so the band mass is rough, and so is a shallow level's depth. Only the nearest neighbours are listed, so longer bonds may be left out."]}, "run_times": {"this_property": ["Our DFT code, r²SCAN single point (16 atoms, 36 k-points): 11 s on 4 vCPUs (AMD EPYC 9R45).", "Our DFT code, HSE06 single point, 2 runs (16 atoms, 54 k-points): 1.8 to 2.6 min each on 16 vCPUs (AMD EPYC).", "Our DFT code, HSE06 single point with band energies (16 atoms, 54 k-points, bands at 4 k-points): 7.6 min on 16 vCPUs (AMD EPYC).", "Our DFT code, r²SCAN single point with band energies (16 atoms, 54 k-points, bands at 4 k-points): 28 s on 4 vCPUs (Intel Xeon 6975P-C).", "Our DFT code, r²SCAN DFPT permittivity and Born charges with their ground state (16 atoms, 36 k-points): 22 min on 4 vCPUs (AMD EPYC 9R45).", "Our DFT code, r²SCAN DFPT Γ-point phonons with their ground state (16 atoms, 36 k-points): 38 min on 16 vCPUs (AMD EPYC).", "pydefect, finite-size charge corrections, 8 runs: 2 to 3 s each on 4 vCPUs, summing to 18 s.", "Its runs, timed or not, include those on the perfect crystal, and any on an element, but not those behind its hull of competing phases."]}}